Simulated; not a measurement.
{"formula": "BaAg2SiTeS3", "space_group": "Cm", "property": "relaxed structure and formation energy", "method": {"name": "r²SCAN+rVV10", "program": "dft"}, "notes": ["A learned potential took the relaxation's first steps, and DFT finished it. No distortion of lower symmetry was looked for, except any that an order of spins or orbitals brings, so the crystal may be unstable against one.", "The values with spin–orbit coupling rest on a further run, with no atom moved. All the others leave it out.", "The hull is built from a list of measured and predicted phases of these elements, in the same method. Most of those were relaxed by a learned potential and then loosely by DFT, which in a few left the potential's cell as it was.", "In our tests the cohesive energies of 22 transition metals missed by 0.4 eV per atom on average, and a compound carries its elements' errors in proportion.", "A label such as S1 counts that element's sites, in the structure's order.", "The formation energy is relative to fcc Ag, bcc Ba, diamond Si, trigonal Te and orthorhombic S₈.", "Our list of phases has no other structure of this formula, so none was compared.", "r²SCAN+rVV10 puts Cu's and Ag's filled d levels too high, so such a compound's gap is typically 0.6 to 1.1 eV too narrow, and can close."], "values": {"formation_energy_eV_per_atom": -0.933, "energy_above_hull_meV_per_atom": 87, "cohesive_energy_eV_per_atom": 4.07, "band_gap_eV": 1.24, "gap_is_direct": false, "least_direct_gap_eV": 1.54, "density_g_per_cm3": 5.06, "volume_Å3_per_atom": 24.8, "magnetic_order": "none", "formation_energy_with_spin_orbit_eV_per_atom": -0.929, "band_gap_with_spin_orbit_eV": 1.23, "least_direct_gap_with_spin_orbit_eV": 1.53, "dimensions_of_bonding": 3, "is_polar": true, "nearest_neighbours_Å": {"Si–S": 2.12, "Si–Te": 2.51, "Ag–S": 2.53, "Ba–S": 3.26}, "neighbours": {"Ag": "3 S (1 at 2.53, 1 at 2.67 and 1 at 2.70 Å) and 1 Te at 2.78 Å [AgS₃Te, with angles of 93 to 151°]", "Ba": "6 S at 3.26 to 3.67 Å and 2 Te at 3.41 and 3.49 Å [BaS₆Te₂ triangular dodecahedron]", "Si": "3 S at 2.12 Å and 1 Te at 2.51 Å [SiS₃Te tetrahedron, angles 104 to 113°]", "Te": "1 Si at 2.51 Å, 2 Ag at 2.78 Å and 2 Ba at 3.41 and 3.49 Å", "S1": "1 Si at 2.12 Å, 2 Ag at 2.53 Å and 2 Ba at 3.26 and 3.67 Å", "S2": "1 Si at 2.12 Å, 2 Ag at 2.67 and 2.70 Å and 2 Ba at 3.28 and 3.31 Å"}, "shortest_distances_of_other_pairs_Å": {"Ag–Ba": 3.88, "Ag–Si": 3.91, "Ba–Si": 3.97}, "lowest_mixture_of_other_formulas": [{"formula": "Ag2Te", "space_group": "P2_1/c", "share_of_atoms": 0.375, "formation_energy_eV_per_atom": -0.081, "structure_is_from": "the Materials Project"}, {"formula": "BaSi2S5", "space_group": "Fd-3m", "share_of_atoms": 0.333, "formation_energy_eV_per_atom": -1.289, "structure_is_by_analogy": true}, {"formula": "Ba2SiS4", "space_group": "P2_1/m", "share_of_atoms": 0.292, "formation_energy_eV_per_atom": -1.919, "structure_is_by_analogy": true}], "energy_above_that_mixture_meV_per_atom": 87}, "structure": {"cell": {"a": 8.259, "b": 9.503, "c": 6.393, "beta": 127.74}, "sites": [["Ag", "4b", 0, 0.2384, 0], ["Ba", "2a", 0.4866, 0, 0.4561], ["Si", "2a", 0.0443, 0, 0.5318], ["Te", "2a", 0.6852, 0, 0.1067], ["S", "2a", 0.0478, 0, 0.8669], ["S", "4b", 0.1769, 0.1863, 0.5141]], "relaxed_in": "r²SCAN+rVV10", "before_relaxation": {"source": "a calculated one from the Open Quantum Materials Database", "space_group": "Cm", "cell": {"a": 8.54, "b": 9.593, "c": 6.491, "beta": 128.43}, "sites": [["Ag", "4b", 0, 0.238, 0], ["Ba", "2a", 0.4844, 0, 0.4728], ["Si", "2a", 0.0439, 0, 0.5428], ["Te", "2a", 0.6818, 0, 0.1283], ["S", "2a", 0.0574, 0, 0.8837], ["S", "4b", 0.1715, 0.185, 0.5201]]}}, "notes_on_the_results": {"notes": ["Through its 1 Te and 3 S, Ag shares edges with 4 Ba, and corners with 4 Ag (Ag–S/Te–Ag 127 to 141°) and 4 Si. Through its 2 Te and 6 S, Ba shares edges with 8 Ag and 2 Si, and corners with 8 Ba and 4 Si. Through its 1 Te and 3 S, Si shares edges with 2 Ba, and corners with 8 Ag and 4 Ba.", "No moments survive from a start with parallel spins.", "The band gap is indirect, from the zone-boundary point k = (1, 0, −0.5) to Γ. The least direct gap lies at the zone-boundary point k = (1, 0, −0.5). Here k is in the reciprocal axes of the conventional cell."], "on_the_method": {"known_error": "On compounds with a large volume per atom in our tests, it missed measured formation enthalpies by 0.06 eV per atom and volumes by 1.7% on average. Its competing phases and elements may have used any of our builds. Put on one zero, their energies agreed within 0.13 meV per atom in nine of ten, but about one magnetic run in fifty ended in another state."}}, "run_times": {"relaxation_and_ground_state": ["The learned potential PET-MAD, first guess at the structure, which DFT may not use (8 atoms): 11 s on 4 vCPUs (Intel Xeon).", "r²SCAN+rVV10 single point, 3 runs (8 atoms): from 10 s (32 k-points) to 23 s (192 k-points) on 4 vCPUs, summing to 48 s.", "r²SCAN+rVV10 relaxation (8 atoms, 48 k-points, 6 steps): 15 s on 4 vCPUs (AMD EPYC).", "r²SCAN+rVV10 single point with band energies (8 atoms, 48 k-points, bands at 89 k-points): 11 s on 16 vCPUs (AMD EPYC).", "r²SCAN+rVV10 single point with band energies (8 atoms, 48 k-points, bands at 10 k-points): 17 s on 4 vCPUs (Intel Xeon).", "r²SCAN+rVV10+SOC single point with band energies (8 atoms, 32 k-points, bands at 10 k-points): 7 s on 16 vCPUs (AMD EPYC).", "Together these used 11 vCPU-minutes."]}}